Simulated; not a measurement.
{"property": "capture of carriers at a defect's level", "host": "4H-SiC", "formula": "SiC", "space_group": "P6_3mc", "defect": "an interstitial Ru", "symbol": "Ru_i", "level": "(+1/0)", "method": "Every value is calculated by DFT, and not measured, in our plane-wave PAW DFT code. Each is under its method's name: the screened hybrid HSE06; DD-r²SCAN, which is r²SCAN with a share of 1/ε∞ = 0.151 of unscreened exact exchange; the middle-range hybrid HISS; or plain r²SCAN, whose gap is too narrow. The cell has 160 sites, on r²SCAN's lattice, with a shifted 2×2×2 k-mesh and smooth cutoffs centred on 390 eV (HSE06 and HISS) and 450 eV (DD-r²SCAN and r²SCAN). Each charge's start came from a search of many sites, shapes and spins in r²SCAN and HSE06. HSE06 relaxed those starts. To find two states that a downhill path joins, one charge's structure is then given the other charge and relaxed. Each method relaxed both states at those spins, and followed each along the line through the minima, with closed shells kept unpolarised. Lower electronic states were searched for at both minima's structures, and not at the other points. The points take a looser SCF tolerance than the default, which moved a test's energy by under 0.2 meV. Where the carrier leaves its orbital on the defect, the difference of the two curves is extended as a straight line. Levels have Kumagai and Oba's correction (Phys. Rev. B 89, 195205), and count from that method's own band edges. The ions beyond the cell are added, as a second vibration that a point charge displaces, to the relaxation energies, Huang–Rhys factors, light, barriers and cross-sections. Cross-sections follow Alkauskas, Yan and Van de Walle (Phys. Rev. B 90, 075202), on each method's anharmonic curves. All take HSE06's electron–phonon coupling with the bands within 26 meV of the edge, uncorrected for the cell's charge, and a point charge's Sommerfeld factor at HSE06's harmonic mean mass. That analysis is by our own code. There is no spin–orbit coupling, dispersion term, vibrational entropy or narrowing of the gap by vibrations.", "lab_check": {"result": "This kind missed most of the marks that were set before it was compared with measurements. Only its levels passed. The figures are HSE06's, mostly for Si, Ge and GaN, and no gate oxide or silicon nitride was checked.", "levels": "Passed in HSE06 and DD-r²SCAN, and missed in the other two. 55 of 57 were found, and missed by 0.13 eV on average (10% of the gap), and by up to 0.67. DD-r²SCAN's missed by 0.13, HISS's by 0.18 and r²SCAN's by 0.28. Differences within a host missed by 0.14 eV, which is 90% of their mean size, though those over 0.2 eV had the right sign in 93% of pairs. The only three in oxides (Ga₂O₃ and ZnO) were all about 0.4 eV too shallow (34 to 71% of their depth). HSE06's gaps of GaN and AlN are 8% too narrow, and the other hybrids' 5 to 16% too wide. Oxides' gaps may be further off.", "relaxation_energies": "Missed. 20 were too large by 0.17 eV on average (53% of the measured mean), as an offset and not a factor, and the other hybrids' were larger still. In GaN about 0.07 eV of that comes from how the measured ones are defined. Changes within a host were good to 28%, and those over 0.1 eV had the right sign in 96% of pairs. Ten phonon energies were 37% too low, largely as they leave out the ions beyond the cell.", "light": "Missed. All 16 energies were too low, by 0.45 eV on average (17%; DD-r²SCAN's missed by 12% and HISS's by 11%) and by up to 1.3 in ZnO, though changes over 0.2 eV within a host all had the right sign. Ten widths in GaN were within 11% on average, but their order was unreliable.", "cross_sections": "Missed badly. 30 of 44 got a value. The 16 that release under three times their relaxation energy were off by a median factor of 10, and by up to 10⁵. The other 14 were off by a median factor of about 6,000, and by up to 10¹⁰ or more, nearly all too low, as were all 7 at attractive centres.", "barriers": "Missed. The cross-sections' own had a value for only 11, which missed by 0.02 eV on average, or as much as their size. Of the 16 classical barriers on the curves, 8 were under 0.1 eV, and the rest were 0.12 to 2.3 eV. So a high barrier or a small cross-section here doesn't show that the real capture is slow."}, "known_error": "A random sample, of 69 levels of 25 defects, was repeated in HSE06 in a cell about twice as large, at one k-point. In gaps over 2 eV the levels moved by 0.3% of the gap on average, the relaxation energies by 1.5% of their mean and the barriers by 5% of theirs. In narrower gaps those were 1.3%, 7% and 27%, the last mostly in a few cases. Cross-sections typically moved under twofold, but at worst by over 10⁵ (in Ge). By the later, fuller set of those repeats, about one in nine distances between the minima, and one in seven Huang–Rhys factors, moved by 10% or more. Searching 26 crossings in all coordinates changed their barriers by about 20% of their mean, and lowered 5 by over 0.1 eV. In a small cell, VASP's HSE06 repeated 172 sums of the two relaxation energies to 0.3% of their mean in the wider gaps, and to 0.5% in the narrower. In one more it ended in another electronic state, and was 55% higher. A barrier that rests on an extended curve is rough. Searching 47 defects again, with three times the random moves, found a state that was over 0.1 eV lower at 5 of their 154 stable charges (3%), all in oxides.", "definitions": "Q is the mass-weighted distance along the straight line from the higher charge's minimum (x = 0) to the lower's (x = 1). A charge's relaxation energy is its energy at the other's structure above its own minimum. Its phonon energy is from the cell's curvature along Q about that minimum, and its Huang–Rhys factor counts the phonons in its relaxation. A barrier on the curves is the least classical energy at which the two states meet, with the carrier at its band's edge. Tunnelling or a crossing off the line can make a real activation energy far lower, and a repulsive centre's field adds to it. Marcus's is (released − λ)²/4λ, for the mean relaxation energy λ, where the two are within twofold. A capture is inverted if it releases more than the final charge's relaxation energy. Light's energies are vertical ones, between the level and that band's edge. They're given where they lie in the gap and both charges keep the carrier on the defect, and don't show that it glows. A width is at half height, for a Gaussian. It takes one vibration along the line for all those in the cell, and so is narrower than they would give wherever soft and stiff ones both take part. A cross-section is for direct capture by many phonons alone, into one final structure, and is the coefficient over √(3kT/m), with the density-of-states mass. It leaves out capture through excited or hydrogen-like states, other vibrations, Auger capture and light, so a real one can be far larger. The carrier is taken to be in its band, though many oxides trap holes by themselves. A host's atom between the sites, with an empty site beside it, has sometimes just swung aside by about 1 Å, with its bonds whole. A small v is a vacancy.", "notes_with_values_in_HSE06_unless_they_name_another_method": ["Some of these results are doubtful; see the notes after them."], "band_gap_eV": {"HSE06": 3.14, "DD-r²SCAN": 3.5, "HISS": 3.68, "r²SCAN": 2.61}, "level_above_valence_band_eV": {"HSE06": 1.5, "DD-r²SCAN": 1.67, "HISS": 1.87, "r²SCAN": 1.13}, "distance_between_the_minima_u½Å": {"HSE06": 1.11, "DD-r²SCAN": 1.12, "HISS": 1.07, "r²SCAN": 1.11}, "longest_move_of_an_atom_Å": {"HSE06": 0.08, "DD-r²SCAN": 0.08, "HISS": 0.08, "r²SCAN": 0.08}, "part_of_each_relaxation_energy_from_ions_beyond_the_cell_eV": 0.09, "states": [{"charge": 1, "net_spin_μB": 1, "structure_in_HSE06": "Of the host's other atoms, these have drawn apart: Si–C from 1.89 to 2.52 Å and Si–C from 1.89 to 2.54 Å.", "relaxation_energy_eV": {"HSE06": 0.42, "DD-r²SCAN": 0.43, "HISS": 0.46, "r²SCAN": 0.38}, "phonon_energy_meV": {"HSE06": 48, "DD-r²SCAN": 48, "HISS": 52, "r²SCAN": 45}, "Huang_Rhys_factor": {"HSE06": 7.7, "DD-r²SCAN": 7.8, "HISS": 7.9, "r²SCAN": 7.2}}, {"charge": 0, "net_spin_μB": 0, "structure_in_HSE06": "One Ru lies between the sites, with 4 C at 1.86 to 2.28 Å and 6 Si at 2.17 to 2.55 Å. Of the host's other atoms, these have drawn apart: Si–C from 1.89 to 2.51 Å and Si–C from 1.89 to 2.53 Å.", "relaxation_energy_eV": {"HSE06": 0.48, "DD-r²SCAN": 0.49, "HISS": 0.52, "r²SCAN": 0.43}, "phonon_energy_meV": {"HSE06": 53, "DD-r²SCAN": 53, "HISS": 58, "r²SCAN": 50}, "Huang_Rhys_factor": {"HSE06": 8.1, "DD-r²SCAN": 8.3, "HISS": 8.2, "r²SCAN": 7.7}}], "electron_capture": {"reaction": "Ru_i(+1) + e⁻ → Ru_i(0)", "centre": "attractive", "energy_released_eV": {"HSE06": 1.64, "DD-r²SCAN": 1.83, "HISS": 1.81, "r²SCAN": 1.48}, "Marcus's_barrier_eV": {"HSE06": 0.79, "DD-r²SCAN": 1.03, "HISS": 0.88, "r²SCAN": 0.7}, "emitted_light_eV": {"HSE06": 1.16, "DD-r²SCAN": 1.34, "HISS": 1.29, "r²SCAN": 1.04}, "its_width_at_0_K_eV": {"HSE06": 0.42, "DD-r²SCAN": 0.42, "HISS": 0.44, "r²SCAN": 0.39}, "absorbed_light_that_frees_the_carrier_eV": {"HSE06": 2.06, "DD-r²SCAN": 2.26, "HISS": 2.27, "r²SCAN": 1.85}, "doubts_on_the_cross_section": "In HSE06 the capture releases over three times its relaxation energy, where one vibration gives far too little, and other routes usually take over. An attractive centre often captures much faster through its hydrogen-like states.", "direct_multiphonon_cross_section_at_300_K_cm²": {"HSE06": 4.1e-19, "DD-r²SCAN": 2.3e-20, "HISS": 1.2e-19, "r²SCAN": 1.4e-18}, "its_range_among_the_hybrids_in_decades": 1.3, "in_HSE06": {"coupling_eV_per_u½Å": 0.029, "coupling_taken_at": "Ru_i(0)", "Sommerfeld_factor_at_300_K": 9.5, "coefficient_at_300_K_cm³_per_s": 8e-12, "cross_section_cm²": {"150 K": 2.8e-19, "450 K": 1e-18}, "its_activation_energy_near_300_K_eV": 0.04}}, "hole_capture": {"reaction": "Ru_i(0) + h⁺ → Ru_i(+1)", "centre": "neutral", "energy_released_eV": {"HSE06": 1.5, "DD-r²SCAN": 1.67, "HISS": 1.87, "r²SCAN": 1.13}, "barrier_rests_on_an_extended_curve_in": "HSE06, DD-r²SCAN, HISS and r²SCAN", "Marcus's_barrier_eV": {"HSE06": 0.62, "DD-r²SCAN": 0.8, "HISS": 0.97, "r²SCAN": 0.32}, "emitted_light_eV": {"HSE06": 1.08, "DD-r²SCAN": 1.24, "HISS": 1.41, "r²SCAN": 0.75}, "its_width_at_0_K_eV": {"HSE06": 0.37, "DD-r²SCAN": 0.37, "HISS": 0.4, "r²SCAN": 0.35}, "absorbed_light_that_frees_the_carrier_eV": {"HSE06": 1.98, "DD-r²SCAN": 2.16, "HISS": 2.39, "r²SCAN": 1.57}, "doubts_on_the_cross_section": "In HSE06 the capture releases over three times its relaxation energy, where one vibration gives far too little, and other routes usually take over. With the coupling at Ru_i(0) instead, HSE06 gives 4.8e-22 cm².", "direct_multiphonon_cross_section_at_300_K_cm²": {"HSE06": 1.6e-20, "DD-r²SCAN": 9.3e-22, "HISS": 1e-22, "r²SCAN": 2.7e-18}, "its_range_among_the_hybrids_in_decades": 2.2, "in_HSE06": {"coupling_eV_per_u½Å": 0.024, "coupling_taken_at": "Ru_i(+1)", "Sommerfeld_factor_at_300_K": 1.0, "coefficient_at_300_K_cm³_per_s": 1.5e-13, "cross_section_cm²": {"150 K": 1.4e-20, "450 K": 3e-20}, "its_activation_energy_near_300_K_eV": 0.02}}, "agreement_between_methods": {"the_level_lies": {"in the gap's lower half": "HSE06, DD-r²SCAN and r²SCAN", "in the gap's upper half": "HISS"}, "the_lower_barrier_on_the_curves_is": {"the electron's": "HSE06, DD-r²SCAN and HISS", "neither, within 0.05 eV or both too high": "r²SCAN"}, "the_electron's_capture_is": {"inverted": "HSE06, DD-r²SCAN, HISS and r²SCAN"}, "the_hole's_capture_is": {"inverted": "HSE06, DD-r²SCAN, HISS and r²SCAN"}, "range_of_λ_among_the_hybrids_as_percent_of_its_mean": 9}, "atoms_in_HSE06": {"orbital_that_takes_the_carrier": "By Löwdin's projections at x = 0.5 and one k-point, which can make like atoms differ, it has 44% on Ru1 (mostly d), 18% on C1 (mostly p) and 6% on C4 (mostly p), and 3% on the half of the atoms that is furthest from the defect.", "bonds_and_near_distances_that_change_most_Å_from_+1_to_0": ["Si3–C1 1.939 → 1.823", "Si4–Ru1 2.553 → 2.464", "C1–Ru1 1.783 → 1.859", "Si5–Ru1 2.618 → 2.549", "Si6–Ru1 2.620 → 2.554", "Si8–C4 1.865 → 1.832"], "columns": "atom | place at x = 0, in Å from the defect's middle | move to x = 1, in Å | moments at x = 0 and 1, in μB | Bader charges likewise", "nearest_atoms": ["Ru1 | 0.00 0.00 0.00 | 0.07 -0.04 0.00 | 0.47 0.00 | -0.71 -0.92", "C1 | -1.54 0.88 0.15 | 0.00 0.00 -0.07 | 0.17 0.00 | -1.55 -1.79", "C2 | 0.45 -2.10 0.38 | -0.01 -0.02 0.01 | 0.01 0.00 | -2.73 -2.73", "Si1 | 0.61 1.73 1.19 | -0.03 -0.03 0.00 | 0.01 0.00 | 2.68 2.64", "Si2 | -1.20 -1.39 1.18 | 0.01 0.04 0.00 | 0.01 0.00 | 2.68 2.64", "C3 | 2.05 0.66 0.38 | 0.02 0.02 0.01 | 0.01 0.00 | -2.73 -2.73", "C4 | 0.41 -0.24 -2.21 | -0.02 0.01 -0.04 | 0.04 0.00 | -2.73 -2.76", "Si3 | -1.27 0.73 -1.76 | -0.01 0.01 0.05 | 0.05 0.00 | 2.84 2.87", "Si4 | 2.00 -1.16 1.08 | -0.02 0.01 0.00 | 0.00 0.00 | 2.83 2.82", "Si5 | 1.99 0.69 -1.56 | -0.03 -0.01 0.00 | 0.01 0.00 | 2.84 2.83", "Si6 | 0.39 -2.07 -1.56 | 0.00 0.03 0.00 | 0.01 0.00 | 2.84 2.83", "Si7 | -2.88 1.65 1.05 | 0.05 -0.03 -0.01 | 0.04 0.00 | 2.89 2.89", "Si8 | 0.39 -0.23 -4.08 | -0.02 0.01 -0.01 | 0.02 0.00 | 2.87 2.88"]}, "curves_in_HSE06": {"columns": "x | Q in u½Å | the cell's energy in eV above its own minimum, of Ru_i(+1) | of Ru_i(0). Brackets mark a point that the curve leaves out, as one charge's electrons are changing their state there or before it, and a dash one that wasn't obtained.", "points": ["-2.83 | -3.14 | 2.580 | (4.441)", "-2.06 | -2.29 | 1.393 | (3.147)", "-1.34 | -1.49 | 0.598 | 1.964", "-0.65 | -0.72 | 0.140 | 1.018", "0.00 | 0.00 | 0.000 | 0.389", "0.25 | 0.28 | 0.021 | 0.222", "0.50 | 0.56 | 0.083 | 0.100", "0.75 | 0.83 | 0.186 | 0.025", "1.00 | 1.11 | 0.329 | 0.000", "1.59 | 1.77 | 0.813 | 0.148", "2.18 | 2.42 | (1.492) | 0.615", "2.76 | 3.06 | – | 1.418", "3.33 | 3.71 | – | 2.624"]}, "host_crystal": {"primitive_cell_Å": ["3.0779 0.0000 0.0000", "-1.5390 2.6655 0.0000", "0.0000 0.0000 10.0772"], "supercell_matrix": [[0, 4, 0], [2, -1, -1], [-5, -2, 0]], "nearest_image_Å": 12.3, "means_over_directions_in_r²SCAN": {"optical_permittivity": 6.64, "static_permittivity": 10.0, "mean_longitudinal_optical_phonon_meV": 121}, "masses_of_one_band_and_valley_in_HSE06": {"electron": {"density_of_states": 0.35, "harmonic_mean": 0.34}, "hole": {"density_of_states": 1.6, "harmonic_mean": 0.68}}}, "notes_on_the_results": {"notes_with_values_in_HSE06_unless_they_name_another_method": ["This Ru_i(+1) lies 0.76 eV above the lowest that was found at that charge, and so is metastable. The level between the two charges' lowest states is at 2.26 eV from the valence band's edge.", "Ru_i(0) is never the lowest charge (a negative U), by at least 0.04 eV: +1 and -1 are equal at 2.22 eV from the valence band's edge."]}, "run_times": ["HSE06 relaxation and search for lower electronic states in our DFT code, 4 runs (161 atoms): 22 to 26 s each on one H100.", "HSE06 in our DFT code: both charges' relaxations, the points of both curves, and the searches for lower electronic states (161 atoms): 166 s on one H100.", "HSE06 relaxation of the perfect supercell, and band edges in the primitive cell, in our DFT code (160 atoms): 12 s on one H200.", "HSE06 electron–phonon couplings with the band edges in our DFT code (161 atoms): 113 s on one H100.", "DD-r²SCAN in our DFT code: both charges' relaxations, the points of both curves, and the searches for lower electronic states (161 atoms): 237 s on one H100.", "DD-r²SCAN relaxation of the perfect supercell, and band edges in the primitive cell, in our DFT code (160 atoms): 13 s on one H200.", "HISS in our DFT code: both charges' relaxations, the points of both curves, and the searches for lower electronic states (161 atoms): 213 s on one H100.", "HISS relaxation of the perfect supercell, and band edges in the primitive cell, in our DFT code (160 atoms): 33 s on one H200.", "r²SCAN in our DFT code: both charges' relaxations, the points of both curves, and the searches for lower electronic states (161 atoms): 1,025 s on 32 vCPUs (Intel Xeon).", "r²SCAN relaxation of the perfect supercell, and band edges in the primitive cell, in our DFT code (160 atoms): 23 s on 32 vCPUs (AMD EPYC)."]}